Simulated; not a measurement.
{"formula": "TlYFeCl6", "space_group": "C2", "property": "orbital make-up of the electronic states", "method": {"name": "r²SCAN+U+rVV10 (U = 2.5 eV on Fe), with Löwdin's projections of the states", "program": "our DFT code", "known_error": "In our tests on eleven compounds of Cr to Ni, VASP's U, which acts on other orbitals than our DFT code's, gave the d states 1 to 9 points more of the valence edge, in one made the lowest empty state another band's, and moved the d states' centre up by up to 0.4 eV and the anion's p down by up to 0.6 in the five where those were compared, while another choice of orbitals often changes a share by 10 to 60% of itself."}, "notes": ["Our DFT code projects the states on free atoms' orbitals, made orthogonal by Löwdin's method, and our own script averages over energy, so counts and shares are approximate.", "A shell's centre is the mean energy of the middle 80% of its filled states, over all its element's atoms, and its marks are the means around their 10% and 90% points. Its count includes its share of the bonds, so a formally empty shell has one too.", "Energies are from the valence-band top, and states are counted down to −12 eV, or −17 for Tl 6s, Tl 6p, Y 4d and Cl 3p. A shell may have gaps between its marks, so its centre is a mean and needn't be a level. Weight in a distant band can pull a mark far out, and the centre too.", "The U lowers the filled states of the shell that it acts on and raises the empty ones, so these figures depend on its size.", "The shares of the highest filled and the lowest empty state are means over any states that are degenerate with them. Those within 0.3 eV can differ, since a flatter band nearby can outweigh that state.", "The rest of the states lies in shells that aren't named, such as most elements' outer s, or in no orbital, as between the atoms. Most metals' empty p shells aren't projected on, so their neighbours' counts and shares take in part of that weight.", "The d shell of Y is wide enough to take in part of the neighbours' states, so its weight in the filled states can be too high.", "These states are calculated without spin–orbit coupling, which would split Tl 6p.", "The remaining notes are on the crystal's structure and ground state.", "The crystal's structure is within 0.1 Å of space group P312.", "In our tests on five chlorides and bromides, the gap in r²SCAN with a U was up to 1.5 eV too narrow.", "r²SCAN+U+rVV10 can choose the wrong magnetic order, or give one to a crystal that really has none.", "With a U, an order of the d orbitals can distort a crystal far more than it really does."], "caution": "The crystal's structure or ground state is in some doubt; see the notes after the results.", "values": {"filled_shells": {"Tl 6s": {"electrons_per_atom": 2.0, "centre_eV": -3.13, "lower_mark_eV": -5.0, "upper_mark_eV": -0.7}, "Tl 6p": {"electrons_per_atom": 0.7, "centre_eV": null, "lower_mark_eV": null, "upper_mark_eV": -1.8}, "Y 4d": {"electrons_per_atom": 1.6, "centre_eV": null, "lower_mark_eV": null, "upper_mark_eV": -1.9}, "Fe 3d": {"electrons_per_atom": 6.2, "centre_eV": -3.5, "lower_mark_eV": -5.1, "upper_mark_eV": -0.3}, "Cl 3p": {"electrons_per_atom": 5.5, "centre_eV": -2.49, "lower_mark_eV": -4.0, "upper_mark_eV": -1.4}}, "shares_within_0.3_eV_of_the_valence_band_top_percent": {"Fe 3d": 83, "Cl 3p": 14, "Tl 6s": 1, "the rest": 1}, "shares_within_0.3_eV_of_the_conduction_band_bottom_percent": {"Fe 3d": 90, "Cl 3p": 4, "Y 4d": 2, "Tl 6p": 2, "the rest": 3}, "shares_of_the_highest_filled_state_percent": {"Fe 3d": 82, "Cl 3p": 16, "Tl 6s": 1, "the rest": 1}, "shares_of_the_lowest_empty_state_percent": {"Fe 3d": 87, "Tl 6p": 4, "Cl 3p": 3, "Y 4d": 2, "the rest": 3}, "other_spins_edge_below_the_valence_band_top_eV": 0.24, "other_spins_edge_above_the_conduction_band_bottom_eV": 1.02, "top_and_bottom_have_opposite_spins": false}, "structure": {"cell": {"a": 6.688, "b": 11.566, "c": 6.779, "beta": 90.3}, "sites": [["Tl", "2a", 0, 0, 0], ["Y", "2b", 0, 0.3309, 0.5], ["Fe", "2b", 0, 0.6663, 0.5], ["Cl", "4c", 0.1261, 0.5077, 0.7149], ["Cl", "4c", 0.1732, 0.8097, 0.714], ["Cl", "4c", 0.1987, 0.1838, 0.7214]], "relaxed_in": "r²SCAN+U+rVV10 (U = 2.5 eV on Fe)", "starting_structure": "a calculated one from the Alexandria database"}, "ground_state": {"method": "r²SCAN+U+rVV10", "program": "our DFT code", "energy_above_hull_meV_per_atom": 41, "magnetic_order": "ferromagnetic", "kind_of_order_is_decided_in_this_method": false}, "notes_on_the_results": {"notes": ["Part of Tl 6p lies far down, among the s bands, which pull its lower mark down to −14.8 eV, and can pull its centre too, which comes out at −5.54 eV, so neither is given as a value.", "Part of Y 4d lies far down, among the s bands, which pull its lower mark down to −14.7 eV, and can pull its centre too, which comes out at −4.56 eV, so neither is given as a value.", "The remaining notes are on the crystal's structure and ground state.", "The crystal's relaxation began in space group P312 with 9 atoms in the primitive cell, and didn't keep that symmetry.", "The magnetic order is undecided, since the lowest states are too close to rank with confidence.", "The gap depends on the order: in r²SCAN+U+rVV10 and on the same k-points, another state, with opposed spins and no net moment, has a gap that is 0.08 eV wider.", "The electrons with a U may settle in several states, and this is the lowest that a search found in this cell."]}, "run_times": {"this_property": ["Our DFT code, r²SCAN+U+rVV10 single point with density of states (9 atoms, 100 k-points, 800-point k-mesh for the density of states, spin-polarised): 1.8 min on 16 vCPUs (Intel Xeon)."]}}